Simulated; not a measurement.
{"formula": "K3VO(CO3)(O2)2", "space_group": "Cm", "property": "relaxed structure and formation energy", "method": {"name": "r²SCAN", "program": "dft", "known_error": "On oxides and halides in our tests, it missed measured formation enthalpies by 0.07 eV per atom and volumes by 1% on average. Its competing phases and elements may have used any of our builds. Put on one zero, their energies agreed within 0.13 meV per atom in nine of ten, but about one magnetic run in fifty ended in another state."}, "notes": ["A learned potential took the relaxation's first steps, and DFT finished it. No distortion of lower symmetry was looked for, except any that an order of spins or orbitals brings, so the crystal may be unstable against one.", "The hull is built from a list of measured and predicted phases of these elements, in the same method. Most of those were relaxed by a learned potential and then loosely by DFT, which in a few left the potential's cell as it was.", "In our tests the cohesive energies of 22 transition metals missed by 0.4 eV per atom on average, and a compound carries its elements' errors in proportion.", "A label such as K1 counts that element's sites, in the structure's order.", "The formation energy is relative to bcc K, bcc V, graphite and O₂ molecules.", "Our list of phases has no other structure of this formula, so none was compared.", "In a chromate or an alkali metal's vanadate, the gap in r²SCAN can be too wide, as four were by 15 to 23% in our tests."], "values": {"formation_energy_eV_per_atom": -1.81, "energy_above_hull_meV_per_atom": 56, "cohesive_energy_eV_per_atom": 4.7, "band_gap_eV": 2.7, "gap_is_direct": false, "least_direct_gap_eV": 2.78, "density_g_per_cm3": 2.66, "volume_Å3_per_atom": 14.79, "magnetic_order": "none", "dimensions_of_bonding": 3, "is_polar": true, "nearest_neighbours_Å": {"C–O": 1.26, "O–O": 1.45, "V–O": 1.62, "K–O": 2.65}, "neighbours": {"K1": "9 O at 2.77 to 3.24 Å [2 more O at 3.82 Å]", "K2": "10 O (9 at 2.65 to 3.05 and 1 at 3.47 Å) and 1 V at 3.47 Å [2 more O at 4.01 to 4.09 Å]", "V": "7 O (1 at 1.62, 5 at 1.86 to 2.03 and 1 at 2.28 Å)", "C": "3 O (1 at 1.26, 1 at 1.29 and 1 at 1.32 Å)", "O1": "1 V at 1.62 Å and 5 K (1 at 2.80, 2 at 2.94 and 2 at 3.47 Å)", "O2": "1 C at 1.29 Å, 1 V at 2.28 Å (C–O–V 87°) and 3 K (2 at 2.65 and 1 at 3.24 Å)", "O3": "1 C at 1.32 Å, 1 V at 2.03 Å (C–O–V 97°) and 3 K (2 at 2.87 and 1 at 3.03 Å)", "O4": "1 C at 1.26 Å and 4 K (2 at 2.78, 1 at 2.79 and 1 at 2.95 Å)", "O5": "1 O at 1.45 Å, 1 V at 1.86 Å (O–O–V 70°) and 3 K (1 at 2.66, 1 at 2.72 and 1 at 2.88 Å)", "O6": "1 O at 1.45 Å, 1 V at 1.94 Å (O–O–V 65°) and 4 K at 2.77 to 3.05 Å"}, "shortest_distances_of_other_pairs_Å": {"K–C": 3.31, "K–K": 3.77}, "lowest_mixture_of_other_formulas": [{"formula": "K2CO3", "space_group": "P2_1/c", "share_of_atoms": 0.462, "formation_energy_eV_per_atom": -1.914, "structure_is_from": "the Materials Project"}, {"formula": "KVO3", "space_group": "Pbcm", "share_of_atoms": 0.385, "formation_energy_eV_per_atom": -2.543, "structure_is_from": "the Materials Project"}, {"formula": "O2", "space_group": "C2/m", "share_of_atoms": 0.154, "formation_energy_eV_per_atom": -0.028, "structure_is_from": "the Materials Project"}], "energy_above_that_mixture_meV_per_atom": 56}, "measured": ["Measured at an unlisted temperature: a = 9.000 Å, b = 9.297 Å, c = 5.601 Å and β = 122.89° (Song et al., Chemical Communications, 2018; COD 7121125). The relaxed volume is 2.3% smaller. In the measured cell, the relaxed fractional coordinates put every atom within 0.07 Å of its measured place.", "Measured: volume 15.14 Å³/atom (296 K, diffraction)."], "structure": {"cell": {"a": 8.876, "b": 9.232, "c": 5.583, "beta": 122.79}, "sites": [["K", "2a", 0, 0, 0], ["K", "4b", 0.0341, 0.2831, 0.5446], ["V", "2a", 0.4019, 0, 0.9065], ["C", "2a", 0.7416, 0, 0.2595], ["O", "2a", 0.2971, 0, 0.5618], ["O", "2a", 0.6432, 0, 0.3637], ["O", "2a", 0.6518, 0, 0.9786], ["O", "2a", 0.9099, 0, 0.4076], ["O", "4b", 0.2888, 0.1395, -0.0028], ["O", "4b", 0.4258, 0.2073, 0.9705]], "relaxed_in": "r²SCAN", "before_relaxation": {"source": "a measured one from the Crystallography Open Database", "space_group": "Cm", "cell": {"a": 9, "b": 9.297, "c": 5.601, "beta": 122.89}, "sites": [["K", "2a", 0, 0, 0], ["K", "4b", 0.0465, 0.2817, 0.5582], ["V", "2a", 0.4098, 0, 0.9191], ["C", "2a", 0.7499, 0, 0.2693], ["O", "2a", 0.3028, 0, 0.5746], ["O", "2a", 0.6561, 0, 0.3776], ["O", "2a", 0.6584, 0, 0.9875], ["O", "2a", 0.9177, 0, 0.4113], ["O", "4b", 0.2988, 0.1394, 0.013], ["O", "4b", 0.4339, 0.2074, 0.9817]]}}, "notes_on_the_results": {"notes": ["Through its 7 O, V shares an edge with 1 C. Through its 3 O, C shares an edge with 1 V. That count leaves out K.", "The relaxed crystal is itself among the listed phases, one from the Materials Project, and the Materials Project or the COD lists a sample in its space group.", "No moments survive from a start with parallel spins.", "The band gap is indirect, from the zone-boundary point k = (0, 1, 0) to the zone-boundary point k = (1, 0, −0.5). The least direct gap lies at the zone-boundary point k = (1, 0, −0.5). Here k is in the reciprocal axes of the conventional cell."]}, "run_times": {"relaxation_and_ground_state": ["r²SCAN single point, 2 runs (13 atoms): 14 s (45 k-points, spin-polarised) and 21 s (192 k-points) on 4 vCPUs (AMD EPYC).", "r²SCAN relaxation (13 atoms, 45 k-points, 8 steps): 18 s on 4 vCPUs (AMD EPYC).", "r²SCAN single point with band energies (13 atoms, 48 k-points, bands at 89 k-points): 9 s on 16 vCPUs (AMD EPYC).", "r²SCAN single point with band energies (13 atoms, 48 k-points, bands at 10 k-points): 10 s on 4 vCPUs (AMD EPYC).", "Together these used 6.6 vCPU-minutes."]}}